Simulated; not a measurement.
{"formula": "Sr4CaO5", "space_group": "I4/m", "property": "spin–orbit splittings at the band edges", "method": {"name": "r²SCAN with spin–orbit coupling", "program": "dft", "known_error": "In our tests on 11 semiconductors with no atom heavier than tellurium, r²SCAN's split-off energies were typically 5% under the measured ones (in Carrier and Wei, arXiv:cond-mat/0403409), while its gaps are usually too narrow, and its spin splittings have had only one test against measurement (Sakano et al., arXiv:1205.3005)."}, "notes": ["The bands, and so the gap, were made self-consistent with spin–orbit coupling, with no atom moved.", "The crystal has an inversion, which with time reversal keeps every level twofold, so no band's spins are split.", "Coordinates of k are in the reciprocal axes of the conventional cell.", "The remaining notes are on the crystal's structure and ground state.", "The gap in r²SCAN is typically 20 to 30% too narrow, by our tests."], "caution": "Some of these results are doubtful; see the notes after them.", "values": {"r²SCAN_gap_without_the_coupling_eV": 3.87, "r²SCAN_gap_with_the_coupling_eV": 3.85, "valence_top_at": "Γ", "conduction_bottom_at": "zone-boundary point k = (0.5, 0.5, 0)", "valence_spin_splitting_meV": 0, "valence_spin_splitting_coefficient_α_eV_Å": 0, "conduction_spin_splitting_meV": 0, "conduction_spin_splitting_coefficient_α_eV_Å": 0}, "structure": {"cell": {"a": 8.044, "c": 5.1}, "sites": [["Sr", "8h", 0.2021, 0.3995, 0], ["Ca", "2a", 0, 0, 0], ["O", "2b", 0, 0, 0.5], ["O", "8h", 0.0952, 0.7103, 0]], "relaxed_in": "r²SCAN", "starting_structure": "a calculated one from the Alexandria database"}, "ground_state": {"method": "r²SCAN", "program": "dft", "energy_above_hull_meV_per_atom": 20, "magnetic_order": "none"}, "notes_on_the_results": {"notes": ["Without the coupling, the valence edge at Γ has three levels within 5.4 meV. With it, the second pair of levels there lies 3.0 meV lower than the first, and the third 59 meV lower. The closest fit to one threefold level has a split-off energy of 58 meV. That doesn't count as a value, since without the coupling another level lies only 289 meV beyond them, and may be among those pairs.", "Without the coupling, the conduction edge isn't a threefold level that lies clear of the other bands, so it gets no split-off energy."]}, "run_times": {"this_property": ["r²SCAN+SOC single point with band energies (10 atoms, 48 k-points, with a search for the band edges): 57 s on 16 vCPUs (Intel Xeon)."]}}